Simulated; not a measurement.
{"formula": "Ca6NpO8", "space_group": "Fm-3m", "property": "electric field gradients and quadrupole couplings", "method": {"name": "r²SCAN+U (U = 1 eV on Np)", "program": "dft", "known_error": "In our tests on 74 crystals, none a known magnet or with a U, 83 quadrupole couplings lay typically 10% from the measured ones, but small ones can be far off, and in four salts with nearly degenerate d orbitals Fe's Mössbauer splittings were mostly 1.6 to 3 times too large."}, "notes": ["The gradients are for atoms at rest. Vzz is the tensor's principal value of largest size. A coupling is the size of eQVzz/h, for the isotope's tabulated quadrupole moment Q (Stone, IAEA, INDC(NDS)-0833, 2021). A site's number counts its element's sites in the structure's order.", "Spin–orbit coupling is left out, which can move the gradients at and beside Np. In our tests it moved some heavy elements' by next to nothing, and Bi's in Bi₂Se₃ by over half.", "The gradients are those of the magnetic state, whose order, uneven filling of the orbitals or slight distortion can give a site a gradient or an asymmetry that the structure's symmetry forbids. Where it makes a site's atoms differ, the largest is given. An NQR line leaves out the hyperfine field of that order, which would split it.", "The remaining notes are on the crystal's structure and ground state.", "The ground state's moments on neptunium are the spins alone, without the orbital moments that spin–orbit coupling brings. The real moments on neptunium, and their order, may be quite different, or they may vanish.", "With spin–orbit coupling a gap in r²SCAN+U is usually too narrow, so it needn't be nearer the real one than the gap without.", "r²SCAN+U can choose the wrong magnetic order, or give one to a crystal that really has none."], "caution": "The crystal's structure or ground state is in some doubt; see the notes after the results.", "structure": {"cell": {"a": 9.679}, "sites": [["Ca", "24d", 0, 0.25, 0.25], ["Np", "4a", 0, 0, 0], ["O", "8c", 0.25, 0.25, 0.25], ["O", "24e", 0.2302, 0, 0]], "relaxed_in": "r²SCAN+U (U = 1 eV on Np)", "starting_structure": "a calculated one from the Alexandria database"}, "values": {"sites": {"Ca": {"Vzz_1e21_V_per_m2": 0.97, "asymmetry": 0.75, "isotope": "43Ca", "quadrupole_coupling_size_MHz": 0.958, "highest_NQR_line_MHz": 0.193}, "Np": {"Vzz_1e21_V_per_m2": 0.0}, "O1": {"Vzz_1e21_V_per_m2": 0.0}, "O2": {"Vzz_1e21_V_per_m2": -1.64, "asymmetry": 0.0, "Vzz_axis": "along ⟨100⟩ (towards a neighbouring Np)", "isotope": "17O", "quadrupole_coupling_size_MHz": 1.01, "highest_NQR_line_MHz": 0.304}}}, "ground_state": {"method": "r²SCAN+U", "program": "dft", "energy_above_hull_meV_per_atom": 77, "magnetic_order": "ferromagnetic", "kind_of_order_is_decided_in_this_method": false}, "notes_on_the_results": {"notes": ["By Löwdin's projections, O2's p orbital along the axis of Vzz holds 1.66 electrons, and the two across it 1.66 each on average. These counts move charge from anions to cations, so they compare only between sites with like neighbours, and to about 0.03 electron. In our tests an imbalance of under 0.2 electron followed the gradient poorly.", "The remaining notes are on the crystal's structure and ground state.", "The magnetic order is undecided, since the lowest states are too close to rank with confidence.", "The gap depends on the order: in r²SCAN+U and on the same k-points, another state, with opposed spins and no net moment, has a gap that is 0.08 eV wider.", "The electrons with a U may settle in several states, and this is the lowest that a search found in this cell."]}, "run_times": {"this_property": ["r²SCAN+U single point with electric field gradients (15 atoms, 6×6×6 k-mesh, spin-polarised): 21 s on 4 vCPUs (AMD EPYC).", "r²SCAN+U single point (15 atoms, 6×6×6 k-mesh, spin-polarised): 29 s on 4 vCPUs (AMD EPYC).", "Together these used 3.3 vCPU-minutes."]}}